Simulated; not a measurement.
{"formula": "Pb(SH)Br", "space_group": "C2/m", "property": "refractive index and optical absorption", "method": {"name": "r²SCAN with spin–orbit coupling, by independent particles, with the shift that would give HSE06's gap without the coupling, and without excitons, local fields or phonons", "program": "dft", "known_error": "In our tests it missed 15 measured gaps of compounds of Tl, Pb or Bi by 0.4 eV on average, mostly too low, and eight refractive indices were 4% too high."}, "notes": ["Each transition is smeared by 0.1 eV, which limits how well an onset is placed.", "Local fields would lower the index and the absorption most for light polarised perpendicular to its chains.", "In our tests on five halides of Tl or Pb, HSE06's gap with the coupling was 0.4 to 1.0 eV narrower than the measured one.", "The remaining notes are on the crystal's structure and ground state.", "Without spin–orbit coupling, the gap in r²SCAN+rVV10 of a halide of Tl or Pb is typically about 10% too narrow.", "With spin–orbit coupling a gap in r²SCAN+rVV10 is usually too narrow, so it needn't be nearer the real one than the gap without."], "caution": "Some of these results are doubtful; see the notes after them.", "values": {"refractive_index_at_long_wavelengths": 2.43, "electronic_permittivity": 5.91, "refractive_index_at_589_nm": 2.63, "refractive_index_at_589_nm_by_polarisation": {"nearly perpendicular to the bc plane": 2.58, "at 5° from c": 2.59, "along b": 2.7}, "birefringence_at_long_wavelengths": 0.089, "birefringence_at_589_nm": 0.115, "abbe_number": null, "onset_of_direct_absorption_at_1_per_μm_eV": 2.76, "onset_above_band_gap_eV": 0.23, "onset_of_direct_absorption_at_10_per_μm_eV": 3.37, "direct_absorption_at_589_nm_per_μm": 0, "efficiency_of_an_ideal_solar_cell_0.5_μm_thick_by_direct_absorption_percent": 6.8}, "structure": {"cell": {"a": 11.459, "b": 4.27, "c": 8.615, "beta": 117.42}, "sites": [["Pb", "4i", 0.1787, 0, 0.2031], ["H", "4i", 0.0839, 0, 0.632], ["S", "4i", 0.1783, 0, 0.5804], ["Br", "4i", 0.4098, 0, 0.1291]], "relaxed_in": "r²SCAN+rVV10", "starting_structure": "a calculated one, made by putting other elements into a structure from the Materials Project or the Crystallography Open Database and relaxing it with the learned potential PET-OMat"}, "ground_state": {"method": "r²SCAN+rVV10", "program": "dft", "energy_above_hull_meV_per_atom": 7, "magnetic_order": "none"}, "notes_on_the_results": {"notes": ["Every transition is moved up by 0.41 eV, which without the coupling would make the least direct gap 3.10 eV, as in HSE06. The coupling narrows r²SCAN's least direct gap by 0.34 eV, to 2.35 eV, which the shift makes 2.76 eV. It narrows r²SCAN's band gap by 0.33 eV, and the same change turns the 2.86 eV in HSE06 into 2.53 eV.", "Some polarisation reaches 1 per μm at 2.76 eV, and at 2.96 eV all of them do, a spread of 0.20 eV. The first polarisation lies at 52° from c and the last at 26° from a, 88° apart.", "Up to 10 eV, the mean ε₂, smoothed by 0.1 eV, has peaks of 8.4 at 4.7 eV and 8.3 at 6.1 eV.", "The mean index rises by 0.1985 from 656 to 486 nm, for an Abbe number of 8.2, which doesn't count, since with phonons the crystal would absorb some of that light across its indirect gap.", "Sunlight (AM1.5G) offers 5.8 mA/cm² above the band gap of 2.53 eV, of which a film 500 nm thick on a mirror, with no reflection at its front, absorbs 3.3 by direct transitions. With only the radiative loss of a perfect absorber with that gap, a film's efficiency would be 6.8%.", "Without the coupling, by the same functional and shift, absorption would reach 1 per μm at 3.10 eV, which is 0.24 eV above its band gap of 2.86 eV; the spread between polarisations would be 0.54 eV; the index at 589 nm would be 2.52; the Abbe number would be 12.3; a film's efficiency would be 3.0%."]}, "run_times": {"this_property": ["r²SCAN single point, 2 runs (8 atoms): 12 s (60 k-points) and 24 s (240 k-points) on 4 vCPUs (Intel Xeon).", "r²SCAN single point with band energies, 3 runs (8 atoms, 60 k-points): from 9 s (bands at 10 k-points) to 22 s (bands at 106 k-points) on 4 vCPUs (Intel Xeon), summing to 42 s.", "HSE06 single point with band energies (8 atoms, 60 k-points, bands at 5 k-points): 7 s on 16 vCPUs (AMD EPYC).", "r²SCAN+SOC single point with band energies (8 atoms, 60 k-points, with a search for the band edges over many further k-points): 6 s on 16 vCPUs (AMD EPYC).", "r²SCAN+SOC single point with independent-particle optics (8 atoms, 108 k-points, 2,916-point k-mesh for the optics, 128 bands): 3.1 min on 16 vCPUs (AMD EPYC).", "r²SCAN single point with independent-particle optics (8 atoms, 108 k-points, 2,916-point k-mesh for the optics, 64 bands): 27 s on 16 vCPUs (AMD EPYC).", "r²SCAN single point with independent-particle optics (8 atoms, 108 k-points, 64 bands, k·p interpolation between the k-points): 70 s on 4 vCPUs (Intel Xeon).", "Together these used 71 vCPU-minutes."]}}